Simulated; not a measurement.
{"formula": "Sc8Si3Te4S", "space_group": "R-3m", "property": "orbital make-up of the electronic states", "method": {"name": "r²SCAN, with Löwdin's projections of the states", "program": "our DFT code", "known_error": "In our tests on 61 crystals, our DFT code and VASP agreed within 0.05 eV on a centre and 1 point on a share nine times in ten, but another choice of orbitals often changes a share by 10 to 60% of itself, and typically moves a centre by 0.1 eV, or by 0.3 for an early metal's d and 0.7 for a metal's p."}, "notes": ["Our DFT code projects the states on free atoms' orbitals, made orthogonal by Löwdin's method, and our own script averages over energy, so counts and shares are approximate.", "A shell's centre is the mean energy of the middle 80% of its filled states, over all its element's atoms, and its marks are the means around their 10% and 90% points. Its count includes its share of the bonds, so a formally empty shell has one too.", "Energies are from the Fermi level, and states are counted down to −17 eV. A shell may have gaps between its marks, so its centre is a mean and needn't be a level. Weight in a distant band can pull a mark far out, and the centre too.", "Densities of states are of both spins, and are converged to about 5%, except beside narrow peaks and in dips. Those at the Fermi level are averaged over about 0.1 eV, so beside a steep edge they take in its tail.", "The rest of the states lies in shells that aren't named, such as most elements' outer s, or in no orbital, as between the atoms. Most metals' empty p shells aren't projected on, so their neighbours' counts and shares take in part of that weight.", "The d shell of Sc is wide enough to take in part of the neighbours' states, so its weight in the filled states and at the Fermi level can be too high.", "These states are calculated without spin–orbit coupling, which would split Te 5p."], "values": {"filled_shells": {"Sc 3d": {"electrons_per_atom": 1.8, "centre_eV": -2.6, "lower_mark_eV": -6.8, "upper_mark_eV": -0.6}, "Si 3p": {"electrons_per_atom": 3.4, "centre_eV": -2.06, "lower_mark_eV": -4.1, "upper_mark_eV": -1.2}, "Te 5s": {"electrons_per_atom": 1.7, "centre_eV": -12.22, "lower_mark_eV": -12.8, "upper_mark_eV": -11.1}, "Te 5p": {"electrons_per_atom": 4.7, "centre_eV": -3.82, "lower_mark_eV": -5.3, "upper_mark_eV": -2.2}, "S 3p": {"electrons_per_atom": 4.8, "centre_eV": -5.08, "lower_mark_eV": -5.7, "upper_mark_eV": -3.6}}, "states_at_the_fermi_level_per_eV_per_atom": 0.33, "mean_states_per_eV_per_atom_in_ranges_from_the_fermi_level": {"−1.5 to 0 eV": 0.3, "−0.3 to 0 eV": 0.27, "0 to 0.3 eV": 0.42, "0 to 1.5 eV": 0.69}, "shares_at_the_fermi_level_percent": {"Sc 3d": 84, "Te 5p": 5, "Si 3p": 4, "S 3p": 1, "the rest": 6}, "states_at_the_fermi_level_per_eV_per_atom_of_its_element": {"Sc 3d": 0.56, "Si 3p": 0.071, "Te 5s": 0.001, "Te 5p": 0.062, "S 3p": 0.028}}, "structure": {"cell": {"a": 7.929, "c": 19.992}, "sites": [["Sc", "6c", 0, 0, 0.2391], ["Sc", "18h", 0.1647, 0.8353, 0.0957], ["Si", "9d", 0.5, 0, 0.5], ["Te", "3a", 0, 0, 0], ["Te", "9e", 0.5, 0, 0], ["S", "3b", 0, 0, 0.5]], "relaxed_in": "r²SCAN", "starting_structure": "a calculated one from the Alexandria database"}, "ground_state": {"method": "r²SCAN", "program": "our DFT code", "energy_above_hull_meV_per_atom": 18, "magnetic_order": "none"}, "notes_on_the_results": {"notes": ["Within 1.5 eV of the Fermi level the density of states, per eV and atom and averaged over about 0.1 eV, is highest (1.40) at the upper end of that range. Within 1.5 eV of the Fermi level it is lowest (0.094) at −0.60 eV."]}, "run_times": {"this_property": ["Our DFT code, r²SCAN single point with density of states (16 atoms, 6×6×6 k-mesh, 10×10×10 k-mesh for the density of states): 36 s on 16 vCPUs (AMD EPYC)."]}}